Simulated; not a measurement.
{"material": "amorphous SiO₂/largely crystalline HfO₂ with an oxide layer of 50% Mg and 50% W", "family": "dipole layers between amorphous silica and largely crystalline hafnia", "design": {"dopant": "Mg", "codopant": "W", "share": 50}, "added_cations_1e14_per_cm2": {"Mg": 3.63, "W": 3.63}, "method": "Learned potentials made this structure. NEP89 quenched the two films, and PET-MAD relaxed them, and then, with every mass set to 25 u, melted the middle of the stack at 5000 K, held it at 3200 K for 4.5 ps, cooled it to 1400 K in 9 ps and then to 100 K, and relaxed it. r²SCAN in our DFT code at 500 eV (PAW, Γ point, dipole correction) then relaxed it for up to 12 steps, towards 0.12 eV/Å. Atoms tagged 0 stayed where the potentials put them, and those tagged 2 moved as one body. The undoped stacks' and crystalline oxides' values were calculated beforehand in our DFT code, with the same PAW files. A threshold shift is the vacuum step of a blank, which is the same stack with a layer of HfO₂, less this stack's.", "check_against_measurements": {"summary": "This method missed its check against measured shifts twice. At first, against the stack with no layer, only three of La, Al, Y, Mg and Sc had the right sign, where four were asked. The blank was brought in after that, and Ti, Ta, Sr and three lanthanides were tried, the last with Y standing in for them in the melt. Differences between layers were then 0.32 V off (root mean square), where 0.25 was allowed and predicting no change gives 0.44. Against the blank, ten of the 11 shifts were too negative, and two of the three measured as positive weren't reproduced. The most negative shift was about twice the largest reported for it, and for the four new elements with negative measured shifts, differences were no better than predicting none. So the check supports a large change's direction, and not its size. Most measured doses are unknown, and two values are inferred from abstracts. The other elements, and the gap, thickness and energy, are unchecked.", "properties": {"threshold shift": {"bar": "missed, with differences between layers 0.32 V off, where 0.25 was allowed and predicting no change gives 0.44, and two of three measured positive shifts not reproduced", "least_change_taken_as_resolved": "0.75 V"}}}, "limits": "There is no silicon channel, gate metal or fixed charge, and the layer was put at the interface by hand. The potentials have no explicit long-range electrostatics. PET-MAD's energies favour large dipoles more than r²SCAN's do, so it probably exaggerates differences between layers. The slab's free faces can set its gap. The melt's height is fixed by an assumed volume for each oxide, which the added thickness mostly repeats.", "zero_of_the_shifts": "The blank only adds HfO₂ to HfO₂, which should shift nothing, yet its vacuum step lies 0.26 ± 0.05 V from that of the stack with no layer, for an unknown cause. So the zero of these shifts is unsure by about that much, and those from the blank were mostly more negative than the measured ones. This layer's mean shift is negative from the blank and positive from the stack with no layer, so the calculation doesn't show which way it moves a threshold.", "cells": 128, "threshold_shift_V": {"mean": -0.218, "standard_error": 0.084}, "added_thickness_angstrom": {"mean": 2.943, "standard_error": 0.022}, "slab_gap_r2SCAN_plus_HSE06_opening_eV": {"mean": 3.778, "standard_error": 0.061}, "energy_per_cation_from_crystalline_oxide_eV": {"mean": 0.034, "standard_error": 0.034}, "single_cells_shifts_V": [0.45, -1.68, -3.2, -1.38, -1.27, 1.52, 1.37, 0.33, -0.23, -0.14, -1.2, -0.84, -1.82, 0.65, -0.33, 1.32, 0.44, 0.31, -0.39, 0.33, -0.64, 1.7, 0.23, 0.25, -1.35, -0.64, -1.7, 0.34, 0.03, -0.7, -0.28, -1.81, 0.25, 0.62, -0.43, -0.55, -1.43, 0.3, 0.66, -1.42, 1.43, 1.24, -0.58, -0.71, 0.45, 1.03, -1.02, 0.81, -0.95, -0.3, -0.43, -0.35, 1.06, -0.28, 0.72, 1.38, -1.7, -1.6, 1.68, 0.6, -0.78, -0.25, -1.98, -0.32, 0.06, -0.33, 0.13, -0.74, -1.75, 0.25, 0.37, 0.64, 0.25, -1.03, -0.3, -1.52, -0.9, 0.56, -2.17, -0.89, -0.45, -1.05, -0.62, -0.93, -0.6, 0.47, 0.16, -0.6, -0.92, 0.24, -0.72, -1.44, -1.6, 0.32, 0.32, -0.94, -0.36, 0.25, -0.03, -1.11, -0.91, 1.13, 0.17, 0.11, 0.17, 0.36, -0.3, 0.22, -0.07, -0.69, 0.71, -0.43, -0.82, 0.59, 1.58, -0.77, -0.2, -0.92, 1.72, -0.65, 1.25, -0.14, 1.23, -1.52, 0.62, -1.33, 0.39, 0.76], "report": "Means over 128 cells, each ± its standard error. Learned potentials melted, quenched and relaxed them, and r²SCAN relaxed their middles further.\nThreshold shift from the blank: −0.22 ± 0.08 V. Single cells scatter by 0.95 V, with quartiles of −0.90, −0.28 and +0.37 V.\nThat is a dipole of −0.08 ± 0.03 D for each added cation, counted positive where the hafnia's side is positive.\nFrom the stack with no layer, the shift would be +0.05 ± 0.08 V. The check against measurements didn't settle which zero is better. Of its oxygens, 34% also bind Si and 47% Hf. Its depths have a standard deviation of 2.2 Å.\nW: effective coordination number 4.4, with W–O bonds of 1.83 Å. Of its oxygens, 14% also bind Si and 56% Hf. Its depths have a standard deviation of 1.5 Å.\nAgainst the stack with no layer, Si–O–Si bridges change by +0.1 ± 0.2 a cell, and oxygens on just one Si by −0.1 ± 0.4. Against the blank, whose HfO₂ itself opens about two bridges, they change by +2.2 ± 0.2 and −4.2 ± 0.3.\nThickness added to the stack with no layer: +2.94 ± 0.02 Å. The melt was held 2.83 Å taller, by an assumed 39.0 Å³ for each added cation with its oxygen, so this thickness mostly repeats an input.\nGap of the whole slab: 3.78 ± 0.06 eV, against 5.09 in the blank. It is r²SCAN's mean of 2.73 eV, plus the 1.05 eV that HSE06 adds in 4 of the cells.\nIn r²SCAN the highest filled state lies 95% on O, with 30% in the two unmelted outer layers. In r²SCAN the lowest empty state lies 55% on W, 39% on O, 5% on Hf, with 2% in the two unmelted outer layers. A state's shares are as our DFT code divides it among the atoms, and another division would give other shares.\nEnergy to take in a cation from MgO (space group 225, relaxed in r²SCAN in VASP) and WO₃ (space group 14, relaxed in r²SCAN in VASP): +0.03 ± 0.03 eV. It includes what the fast quench leaves in the glass.\nr²SCAN's root mean square force on the melted atoms was 0.21 eV/Å before it relaxed them. The largest force left in a cell has a median of 0.10 eV/Å, and is at most 1.86.", "run_times": ["melt and quench of 2 cells with the learned potential PET-MAD, 64 runs (168 atoms): 2,163 to 6,279 s each on 4 vCPUs (AMD EPYC, Intel Xeon).", "r²SCAN relaxation in our DFT code, 128 runs (168 atoms): 108 to 1,215 s each on 16 vCPUs (AMD EPYC, Intel Xeon).", "HSE06 single point in our DFT code, 4 runs (168 atoms): 489 to 774 s each on 16 vCPUs (AMD EPYC)."]}